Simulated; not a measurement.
{"formula": "Rb2MnSiSe4", "space_group": "Fddd", "property": "magnetic ground state among collinear orders", "method": {"name": "r²SCAN+rVV10", "program": "dft", "known_error": "On insulators without a U in our tests, it told rightly whether a magnet has a net moment or is an antiferromagnet in 124 of 135, missed measured ordered moments by 0.4 μB on average, and gave an order to 9 of 22 that really have none. Its competing phases and elements may have used any of our builds. Put on one zero, their energies agreed within 0.13 meV per atom in nine of ten, but about one magnetic run in fifty ended in another state."}, "notes": ["The moments are spins alone, and a site's is that within a sphere whose radius is about 0.4 of its atom's shortest bond.", "Without a U, the gap in r²SCAN+rVV10 of a compound with moments on an open d shell can be several times too narrow."], "caution": "Some of these results are doubtful; see the notes after them.", "structure": {"origin_choice": 2, "cell": {"a": 6.008, "b": 13.545, "c": 24.499}, "sites": [["Rb", "16g", 0.125, 0.125, 0.3044], ["Mn", "8a", 0.125, 0.125, 0.125], ["Si", "8b", 0.125, 0.125, 0.625], ["Se", "32h", 0.0955, 0.2768, 0.8217]], "relaxed_in": "r²SCAN+rVV10", "starting_structure": "a calculated one from the Alexandria database"}, "values": {"magnetic_order": "antiferromagnetic", "kind_of_order_is_decided_in_this_method": true, "net_moment_μB_per_formula_unit": 0.0, "site_moments_μB": {"Mn": [4.19, -4.19]}, "list_of_orders": [{"order": "the ground state's order (spins opposed in all of the Mn–Mn pairs at 6.01 Å, 1/4 at 7.16 Å and half at 7.41 Å)", "energy_meV_per_magnetic_atom": -10.8}, {"order": "spins opposed in all of the Mn–Mn pairs at 6.01 Å, 3/4 at 7.16 Å and half at 7.41 Å", "energy_meV_per_magnetic_atom": -9.3}, {"order": "spins opposed in none of the Mn–Mn pairs at 6.01 Å, all at 7.16 Å and none at 7.41 Å", "energy_meV_per_magnetic_atom": -3.8}, {"order": "spins opposed in none of the Mn–Mn pairs at 6.01 Å, half at 7.16 Å and all at 7.41 Å", "energy_meV_per_magnetic_atom": -2.7}, {"order": "parallel spins", "energy_meV_per_magnetic_atom": 0}]}, "ground_state": {"method": "r²SCAN+rVV10", "program": "dft", "energy_above_hull_meV_per_atom": 38}, "notes_on_the_results": {"notes": ["By their coarse meshes of k-points, the list's energies can be several meV off.", "Spins are opposed in all of the Mn–Mn pairs at 6.01 Å and in 1/4 at 7.16 Å. The spins form (111) layers 1.3 to 4.0 Å apart, two up and two down. With its spins parallel, the net moment is 5.00 μB per formula unit, which counts the spin outside the spheres too.", "This is the lowest state found from six collinear starts. The list's distances and energies, per Mn, are from rougher runs with fewer k-points, on the structure relaxed from parallel spins. With the full k-points, and relaxed only where that promised a gain, this state lies 10.8 meV per Mn below parallel spins. Relaxing this order promised next to no gain, so its structure is the one to which the parallel start relaxed. The list leaves out further states, from −1.9 up."]}}